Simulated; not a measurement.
{"fragment": "Si2H6", "formula": "Si2H6", "covered_by": "iPr-amd*, 2 in the cell, or 1.3 a nm²", "abbreviations": {"iPr-amd": "N,N'-diisopropylacetamidinate, C8H17N2"}, "face": "CoSi₂(111)", "about": "Part of a network of reactions for the thermal atomic layer deposition of CoSi2 on itself. The slab was cut from the crystal at rev-vdW-DF2's lattice (a = 5.349 Å), and is 10.7 Å thick, with its lowest 50% of atoms held and Si outermost. In rev-vdW-DF2 it had the lowest surface energy of 18 endings of 9 low-index faces that aren't polar, each in its smallest cell, at chemical potentials midway between those of the film's equilibria with its two neighbouring solids. In rev-vdW-DF2's tests of this slab with Cl, CO and an adatom, a finer k-mesh than the energies' moved an energy of adsorption by up to 0.02 eV (1.6%), a wider cell (where the site was the same) by 0.01 eV (1.2%), and more held layers by 0.09 eV (7.5%), where the percentages are of those energies' mean size.", "method": "Plane-wave PAW DFT in our DFT code. rev-vdW-DF2 made the structures and vibrations, from starts that learned potentials proposed, and r²SCAN+rVV10, optB88-vdW and RPBE are single points on those structures. optB88-vdW is close kin to rev-vdW-DF2, so their agreement shows little. RPBE has no dispersion, so it binds large fragments too weakly, to the slab and to each other. A star marks what is adsorbed. Energies are electronic, with no zero-point energy unless they say so. PET-MAD ran with D3 dispersion. The slab is Co48Si96, with its lowest 72 atoms held, in a cell of 1.49 nm² by 32.5 Å, with a dipole correction. Its k-mesh is 2×2 shifted for structures and 3×3 shifted for energies, which are extrapolated from a Gaussian smearing of 0.2 eV. Each energy had a search for lower electronic states. rev-vdW-DF2's also tested for a magnet, and the other methods have spin only where it found one. In a bond or a structure the slab's atoms are marked (s) and the layer's (l), and z is from the slab's highest atom under the layer alone. Atoms count as bonded within 1.22 times the sum of their covalent radii plus 0.1 Å, and hollows of different stacking aren't told apart. Wavenumbers are with the slab held still, so by the reduced mass the stretch of a bond to one of its atoms is too low, by up to about half where that atom is much the lighter. The layer is held still too, so the stretch of a heavy atom's bond to one of its light atoms can be several times too low. The layer's copies are spectators, and whatever the equation names is added to them. Every structure has that same count, which stay whole on the slab but are arranged anew, and its energy is taken against the layer alone, as its own search arranged it, which needn't be the lowest way. What is added can squeeze the spectators into the rest of a small cell, which can cost more than on a wide face at this coverage. Only a metal atom that is added, bare or in a complex, may bond to spectators, and not if one of its ligands is their like. Any other bond to one counts as another species, and so as another step. Whether such a layer would form, or last at a process's temperature, isn't tested here.", "the_layer_alone_in_rev-vdW-DF2": {"copies_by_their_bonds": {"N to 1 Co; N to 1 Si": 2}}, "known_errors": ["Against 9 binding energies of H, O and small molecules on Ru, Rh and Ir, derived from measurements, the mean absolute error was 0.33 eV (29% of the mean size) in rev-vdW-DF2, 0.49 (43%) in r²SCAN+rVV10, 0.33 (29%) in optB88-vdW and 0.29 (25%) in RPBE. In rev-vdW-DF2, all of them were too strong. RPBE's error is mostly that of NH₃ and two alkanes, which it binds too weakly or not at all. In rev-vdW-DF2, 7 differences between them of over 0.2 eV (0.61 on average) were 25% off, and 100% had the right sign. So rev-vdW-DF2 missed our pass mark (0.2 eV and 25%, with differences under 50% off and 85% right in sign). Trends between faces are barely tested. No measured case had a halogen, a precursor or a large ligand, or was on Mo or a compound.", "That check is of clean faces. Among spectators only two values were checked, water's binding among O on Ru and CO's barrier to burning among O on Rh (with 0.44 of a layer, against the measured 0.5), and the mean absolute error was 0.18 eV (20% of the mean size) in rev-vdW-DF2, 0.33 (37%) in r²SCAN+rVV10, 0.18 (21%) in optB88-vdW and 0.27 (30%) in RPBE. These are too few for a pass.", "A lower arrangement may exist. A fragment that is no step's reactant has seldom had such a start.", "Of 161 random states and tops on covered faces, a search twice as long from another seed found one lower by over 0.1 eV for 29 (18%), by 1.12 eV at most, and only a higher one for 25. It found one for 1 of the 2 that had none.", "In 14 random cases with no spin in the narrower cells, VASP's r²SCAN+rVV10 gave the saddles' heights over their two ends within 0.008 eV of this program's on average (1.0% of their mean size), and 0.04 eV at worst."], "search": "The learned potential PET-MAD relaxed 56 starts, and then 32 changes to the lowest. The starts brought the free molecule down onto the layer or into a hole in it, or took its poses from the clean face, so a lower form may lie behind a barrier. Another learned potential relaxed the lowest again. DFT relaxed 4 of the proposed structures.", "reaction": "Si2H6(g) → Si2H6*", "its_energy_eV": {"covered": {"rev-vdW-DF2": -0.32, "r²SCAN+rVV10": -0.31, "optB88-vdW": -0.45, "RPBE": 0.17, "range": "0.62 eV, 198% of their mean size (0.14 eV without RPBE)", "signs": "differ, but only by RPBE's"}, "clean": {"rev-vdW-DF2": -0.35, "r²SCAN+rVV10": -0.33, "optB88-vdW": -0.43, "RPBE": 0.19}}, "rise_from_the_clean_face_eV": {"rev-vdW-DF2": 0.02, "r²SCAN+rVV10": 0.03, "optB88-vdW": -0.02, "RPBE": -0.02, "range": "0.05 eV, of values near zero (0.05 eV without RPBE)", "signs": "too near zero to tell"}, "in_rev-vdW-DF2": {"bonded": "it lies clear of the slab", "bonded_on_the_clean_face": "no bond to the slab", "bonds_to_the_slab_Å": "none, and the nearest contact is 3.60 Å", "own_bonds_Å": {"Si1–H2": 1.49, "Si1–H3": 1.5, "Si1–H4": 1.49, "Si1–Si5": 2.35, "Si5–H6": 1.5, "Si5–H7": 1.5, "Si5–H8": 1.49}, "bader_charge_e": 0.0, "bader_charges_e": {"Si1": 1.92, "H2": -0.65, "H3": -0.65, "H4": -0.64, "Si5": 1.95, "H6": -0.64, "H7": -0.65, "H8": -0.65}, "work_function_eV": {"the_layer_alone": 3.42, "with_it": 3.51}, "wavenumbers_cm-1": "34 43 46 61 64 119 197 362 367 417 612 612 809 885 908 912 923 927 2133 2143 2149 2154 2157 2162", "to_the_nearest_spectators_Å": ["Si5–H(l) 3.19", "Si5–C(l) 3.99"], "structure_Å": "Si1 0.00 0.00 5.81; H2 1.25 -0.75 5.51; H3 -0.18 0.03 7.30; H4 0.16 1.40 5.33; Si5 -1.87 -1.02 4.82; H6 -1.79 -0.97 3.33; H7 -3.10 -0.31 5.27; H8 -1.96 -2.44 5.26; H(l) -3.81 1.07 3.41; C(l) -5.30 -2.33 3.27"}, "notes": ["Some of the clean face's values are from a cell of another width."], "run_times": ["a search for a fragment's layers with the learned potential PET-MAD (279 atoms): 5,493 s on 16 vCPUs (AMD EPYC).", "anneals by molecular dynamics, and relaxations with a learned potential, and not DFT (198 atoms): 154 s on one shared H100.", "relaxations with a learned potential, and not DFT, 2 runs (198 to 206 atoms): 2 to 3 s each on one shared H100.", "rev-vdW-DF2 relaxation of a slab in our DFT code, 8 runs (198 to 206 atoms): 214 to 597 s each on 16 vCPUs (AMD EPYC, Intel Xeon).", "rev-vdW-DF2 single point on a slab in our DFT code, with a search for lower electronic states, 2 runs (198 atoms): 123 to 1,160 s each on 16 vCPUs (AMD EPYC, Intel Xeon).", "a search for a fragment's poses with the learned potential PET-MAD (152 atoms): 424 s on 16 vCPUs (AMD EPYC).", "a search for a fragment's poses among spectators with the learned potential PET-MAD (206 atoms): 901 s on 16 vCPUs (AMD EPYC).", "r²SCAN+rVV10 single point on a slab in our DFT code, with a search for lower electronic states (198 atoms): 424 s on 16 vCPUs (AMD EPYC).", "optB88-vdW single point on a slab in our DFT code, with a search for lower electronic states (198 atoms): 116 s on 16 vCPUs (AMD EPYC).", "RPBE single point on a slab in our DFT code, with a search for lower electronic states (198 atoms): 100 s on 16 vCPUs (AMD EPYC).", "rev-vdW-DF2 single point on a slab in our DFT code, with a search for lower electronic states (206 atoms): 615 s on 32 vCPUs (AMD EPYC).", "rev-vdW-DF2 force constants of an adsorbate by finite differences in our DFT code, 2 runs (206 atoms): 2,180 s each on 16 vCPUs (Intel Xeon).", "r²SCAN+rVV10 single point on a slab in our DFT code, with a search for lower electronic states (206 atoms): 391 s on 32 vCPUs (Intel Xeon).", "optB88-vdW single point on a slab in our DFT code, with a search for lower electronic states (206 atoms): 223 s on 32 vCPUs (Intel Xeon).", "RPBE single point on a slab in our DFT code, with a search for lower electronic states (206 atoms): 53 s on 32 vCPUs (AMD EPYC)."]}